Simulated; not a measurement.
{"formula": "ScFe2Pd8", "space_group": "C2/m", "property": "Bader charges", "method": {"name": "r²SCAN, with Bader's analysis of the density", "program": "our DFT code", "known_error": "In our tests on over 100 crystals, our DFT code's and VASP's mean charges of an element differed by 0.01 e in the median, and by about 0.3 e at most, in perchlorates, where our DFT code's match a calculation with all the electrons."}, "notes": ["Sites are numbered by element in the order of the structure's list, and are given only where an element's atoms differ by 0.05 e or more.", "A Bader charge is not an oxidation state: in a salt it's usually smaller, and in an alloy it also counts how the atoms share the space.", "Our own script averages the atoms' charges, and gives any maximum of the density on a bond between two like atoms of a non-metal or metalloid to those atoms.", "Electrons between the atoms, as in an electride, count as an atom's unless the density has a maximum there.", "The remaining notes are on the crystal's structure and ground state.", "r²SCAN puts the magnetic metals Cr, Fe and Co too low in energy beside many of their compounds, so one that has been made can seem unstable, most of all where that element is among its competing phases.", "r²SCAN can give a metal moments that are too large, or that the real one lacks, and can choose the wrong order."], "structure": {"cell": {"a": 13.834, "b": 3.978, "c": 6.22, "beta": 106.9}, "sites": [["Sc", "2a", 0, 0, 0], ["Fe", "4i", 0.2762, 0, 0.3488], ["Pd", "4i", 0.1022, 0, 0.4642], ["Pd", "4i", 0.182, 0, 0.921], ["Pd", "4i", 0.3548, 0, 0.7974], ["Pd", "4i", 0.4553, 0, 0.2736]], "relaxed_in": "r²SCAN", "starting_structure": "a calculated one from the Alexandria database"}, "values": {"mean_charges_e": {"Sc": 1.66, "Fe": 0.78, "Pd": -0.4}, "charges_of_unlike_sites_e": {"Pd1": -0.4, "Pd2": -0.37, "Pd3": -0.47, "Pd4": -0.38}, "mean_basin_volumes_Å3": {"Sc": 9.8, "Fe": 10.8, "Pd": 16.5}}, "ground_state": {"method": "r²SCAN", "program": "our DFT code", "energy_above_hull_meV_per_atom": 39, "magnetic_order": "ferromagnetic"}, "run_times": {"this_property": ["Our DFT code, r²SCAN single point with Bader charges (11 atoms, 640 k-points, spin-polarised): 75 s on 16 vCPUs (AMD EPYC)."]}}